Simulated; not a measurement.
{"formula": "CuF2·2H2O", "space_group": "C2/m", "property": "magnetic ground state among collinear orders", "method": {"name": "r²SCAN+rVV10", "program": "dft", "known_error": "On insulators without a U in our tests, it told rightly whether a magnet has a net moment or is an antiferromagnet in 124 of 135, missed measured ordered moments by 0.4 μB on average, and gave an order to 9 of 22 that really have none. Its competing phases and elements may have used any of our builds. Put on one zero, their energies agreed within 0.13 meV per atom in nine of ten, but about one magnetic run in fifty ended in another state."}, "notes": ["The moments are spins alone, and a site's is that within a sphere whose radius is about 0.4 of its atom's shortest bond.", "Without a U, the gap in r²SCAN+rVV10 of a compound with moments on an open d shell can be several times too narrow."], "caution": "Some of these results are doubtful; see the notes after them.", "values": {"magnetic_order": "antiferromagnetic", "kind_of_order_is_decided_in_this_method": true, "net_moment_μB_per_formula_unit": 0.0, "site_moments_μB": {"Cu": [0.76, -0.76], "F": [0.05, -0.05]}, "list_of_orders": [{"order": "the ground state's order (spins opposed in none of the Cu–Cu pairs at 3.23 Å, all at 4.87 Å and all at 5.31 Å)", "energy_meV_per_magnetic_atom": -11.8}, {"order": "spins opposed in half of the Cu–Cu pairs at 3.23 Å, half at 4.87 Å and all at 5.31 Å", "energy_meV_per_magnetic_atom": -11.6}, {"order": "spins opposed in all of the Cu–Cu pairs at 3.23 Å, none at 4.87 Å and all at 5.31 Å", "energy_meV_per_magnetic_atom": -11.5}, {"order": "spins opposed in none of the Cu–Cu pairs at 3.23 Å, half at 4.87 Å and half at 5.31 Å", "energy_meV_per_magnetic_atom": -6.0}, {"order": "parallel spins", "energy_meV_per_magnetic_atom": 0}]}, "structure": {"cell": {"a": 6.39, "b": 7.34, "c": 3.228, "beta": 106.76}, "sites": [["Cu", "2a", 0, 0, 0], ["O", "4g", 0, 0.2604, 0], ["H", "8j", 0.1063, 0.3375, 0.2066], ["F", "4i", 0.2355, 0, 0.5228]], "relaxed_in": "r²SCAN+rVV10", "starting_structure": "a calculated one from the Materials Project"}, "ground_state": {"method": "r²SCAN+rVV10", "program": "dft", "energy_above_hull_meV_per_atom": 0}, "notes_on_the_results": {"notes": ["By their coarse meshes of k-points, the list's energies can be several meV off.", "Spins are parallel out to 3.23 Å, and opposed in all of the Cu–Cu pairs at 4.87 Å and in all at 5.31 Å. The spins form alternating (010) layers, 3.7 Å apart.", "This is the lowest state found from 13 collinear starts. The list's distances and energies, per Cu, are from rougher runs with fewer k-points, on the structure relaxed from parallel spins. With the two compared states relaxed and with the full k-points, this state lies 11.9 meV per Cu below parallel spins. The list leaves out further states, from −5.6 up."]}}